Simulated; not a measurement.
{"formula": "RuPt5", "space_group": "C2/m", "property": "relaxed structure and formation energy", "method": {"name": "r²SCAN", "program": "dft", "known_error": "On alloys and other crystals with few anions or none in our tests, it missed measured formation enthalpies by 0.05 eV per atom and volumes by 1.5% on average. Its competing phases and elements may have used any of our builds. Put on one zero, their energies agreed within 0.13 meV per atom in nine of ten, but about one magnetic run in fifty ended in another state."}, "notes": ["A learned potential took the relaxation's first steps, and DFT finished it. No distortion of lower symmetry was looked for, except any that an order of spins or orbitals brings, so the crystal may be unstable against one.", "The values with spin–orbit coupling rest on a further run, with no atom moved and the spins started along c. All the others leave it out.", "The hull is built from a list of measured and predicted phases of these elements, in the same method. Most of those were relaxed by a learned potential and then loosely by DFT, which in a few left the potential's cell as it was.", "In our tests the cohesive energies of 22 transition metals missed by 0.4 eV per atom on average, and a compound carries its elements' errors in proportion.", "The states at the Fermi level are averaged over about 0.1 eV.", "A label such as Pt1 counts that element's sites, in the structure's order.", "The formation energy is relative to hcp Ru and fcc Pt.", "A non-collinear magnetic order, of which none was calculated, may be lower.", "The magnetic orders were compared without spin–orbit coupling, which is strong on Ru, and can change which is lowest.", "r²SCAN can give a metal moments that are too large, or that the real one lacks, and can choose the wrong order."], "structure": {"cell": {"a": 12.11, "b": 2.764, "c": 5.54, "beta": 103.08}, "sites": [["Ru", "2a", 0, 0, 0], ["Pt", "2c", 0, 0, 0.5], ["Pt", "4i", 0.3355, 0, 0.6719], ["Pt", "4i", 0.3368, 0, 0.1648]], "relaxed_in": "r²SCAN", "before_relaxation": {"source": "a calculated one from the Alexandria database", "space_group": "C2/m", "cell": {"a": 12.16, "b": 2.786, "c": 5.597, "beta": 103.26}, "sites": [["Ru", "2a", 0, 0, 0], ["Pt", "2c", 0, 0, 0.5], ["Pt", "4i", 0.3355, 0, 0.6721], ["Pt", "4i", 0.3369, 0, 0.1643]]}}, "values": {"formation_energy_eV_per_atom": 0.015, "energy_above_hull_meV_per_atom": 28, "cohesive_energy_eV_per_atom": 5.77, "band_gap_eV": 0.0, "states_at_fermi_level_per_eV_per_atom": 1.4, "unenhanced_sommerfeld_coefficient_mJ_per_K2_per_mol_of_atoms": 3.31, "density_g_per_cm3": 19.79, "volume_Å3_per_atom": 15.05, "magnetic_order": "antiferromagnetic", "kind_of_order_is_decided_in_this_method": true, "net_moment_μB_per_formula_unit": 0.0, "formation_energy_with_spin_orbit_eV_per_atom": 0.017, "band_gap_with_spin_orbit_eV": 0.0, "states_at_fermi_level_with_spin_orbit_per_eV_per_atom": 1.38, "dimensions_of_bonding": 3, "is_polar": false, "nearest_neighbours_Å": {"Pt–Pt": 2.73, "Ru–Pt": 2.73}, "neighbours": {"Ru": "10 Pt (4 at 2.73, 4 at 2.75 and 2 at 2.77 Å) and 2 Ru at 2.76 Å [cuboctahedron]", "Pt1": "10 Pt at 2.76 Å and 2 Ru at 2.77 Å [cuboctahedron]", "Pt2": "10 Pt at 2.73 to 2.84 Å and 2 Ru at 2.75 Å [cuboctahedron]", "Pt3": "10 Pt at 2.73 to 2.82 Å and 2 Ru at 2.73 Å [cuboctahedron]"}, "lowest_mixture_of_other_formulas": [{"formula": "Pt", "share_of_atoms": 0.667}, {"formula": "RuPt", "space_group": "P4/nmm", "share_of_atoms": 0.333, "formation_energy_eV_per_atom": -0.037, "structure_is_from": "Alexandria"}], "energy_above_that_mixture_meV_per_atom": 28}, "notes_on_the_results": {"notes": ["Another structure of this formula, one from Alexandria in space group P4/mmm, lies 21 meV per atom below the crystal. That structure has a formation energy of −0.006 eV per atom and 15.0 Å³ per atom, and is listed with 6 atoms in its primitive cell. On its own mesh of k-points, that structure's gap is zero in r²SCAN."]}, "run_times": {"relaxation_and_ground_state": ["The learned potential PET-MAD, first guess at the structure, which DFT may not use (6 atoms): 17 s on 4 vCPUs (Intel Xeon).", "r²SCAN single point, 10 runs (6 atoms): from 9 s (108 k-points, spin-polarised) to 32 s (560 k-points, spin-polarised, light settings) on 4 vCPUs, summing to 3.6 min.", "r²SCAN single point, 14 runs (spin-polarised): from 7 s (12 atoms, 196 k-points, light settings) to 1.7 min (24 atoms, 320 k-points) on 16 vCPUs (AMD EPYC), summing to 6.7 min.", "r²SCAN relaxation, 9 runs (spin-polarised): from 11 s (6 atoms, 450 k-points, 4 steps) to 75 s (24 atoms, 120 k-points, 5 steps) on 16 vCPUs (AMD EPYC), summing to 4.0 min.", "r²SCAN single point with band energies (12 atoms, 640 k-points, bands at 314 k-points, spin-polarised): 51 s on 16 vCPUs (AMD EPYC).", "r²SCAN single point with density of states (12 atoms, 144 k-points, 1,152-point k-mesh for the density of states, spin-polarised): 22 s on 16 vCPUs (AMD EPYC).", "r²SCAN+SOC single point with density of states (12 atoms, 144 k-points, 1,152-point k-mesh for the density of states): 1.7 min on 16 vCPUs (AMD EPYC).", "Together these used 3.9 vCPU-hours."]}}